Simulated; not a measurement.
{"formula": "PuS2Br2", "space_group": "C2/m", "property": "magnetic ground state among collinear orders", "method": {"name": "r²SCAN+rVV10", "program": "dft", "known_error": "On compounds of Ce, Yb and the actinides in our tests, it told rightly whether a magnet has a net moment or is an antiferromagnet in 29 of 41, and gave moments to 30 of 43 that have no magnetic order."}, "notes": ["The moments are spins alone, and a site's is that within a sphere whose radius is about 0.4 of its atom's shortest bond.", "A label such as S1 counts that element's sites, in the structure's order.", "The values with spin–orbit coupling rest on a further run, with no atom moved and the spins started along c. All the others leave it out. A small change in an actinide's spin doesn't show that the coupling matters little.", "A partly filled 5f shell has several states in r²SCAN, and a calculation can end in one that is up to 0.1 eV per atom above the lowest, with another gap and another ranking of the magnetic orders.", "The moments on plutonium are the spins alone, without the orbital moment, which opposes the spin and is usually as large or larger. The real moments on plutonium, and their order, may be quite different, or they may vanish. With five 5f electrons plutonium's real moment is about 1 μB at most, and with six it is zero, so a larger spin here doesn't mean a larger real moment.", "r²SCAN puts the filled 5f levels of plutonium too high and the empty ones too low, so the real gap may be much wider than r²SCAN's, as it was by 1.5 to 2 eV in our tests of three dioxides."], "caution": "Some of these results are doubtful; see the notes after them.", "structure": {"cell": {"a": 7.147, "b": 12.669, "c": 6.976, "beta": 111.66}, "sites": [["Pu", "4g", 0, 0.1478, 0], ["S", "4i", 0.1169, 0, 0.3113], ["S", "4i", 0.3051, 0, 0.1516], ["Br", "8j", 0.2618, 0.3068, 0.249]], "relaxed_in": "r²SCAN+rVV10", "starting_structure": "a calculated one from the Alexandria database"}, "values": {"magnetic_order": "antiferromagnetic", "kind_of_order_is_decided_in_this_method": false, "net_moment_μB_per_formula_unit": 0.0, "site_moments_μB": {"Pu": [4.15, -4.15], "S1": [0.09, -0.09], "S2": [0.09, -0.09], "Br": [0.04, -0.04]}, "with_spin_orbit": {"sizes_of_spin_moments_μB": {"Pu": 3.94}}, "without_it_on_the_same_k_points": {"sizes_of_spin_moments_μB": {"Pu": 4.15}}, "list_of_orders": [{"order": "the ground state's order (spins opposed in none of the Pu–Pu pairs at 3.75 Å, none at 4.41 Å and all at 6.98 Å)", "energy_meV_per_magnetic_atom": -0.4}, {"order": "parallel spins", "energy_meV_per_magnetic_atom": 0}, {"order": "spins opposed in none of the Pu–Pu pairs at 3.75 Å, half at 4.41 Å and none at 6.98 Å", "energy_meV_per_magnetic_atom": 2.4}, {"order": "spins opposed in none of the Pu–Pu pairs at 3.75 Å, half at 4.41 Å and all at 6.98 Å", "energy_meV_per_magnetic_atom": 3.1}, {"order": "spins opposed in all of the Pu–Pu pairs at 3.75 Å, none at 4.41 Å and all at 6.98 Å", "energy_meV_per_magnetic_atom": 13.0}]}, "ground_state": {"method": "r²SCAN+rVV10", "program": "dft", "energy_above_hull_meV_per_atom": 22}, "notes_on_the_results": {"notes": ["By their coarse meshes of k-points, the list's energies can be several meV off.", "The magnetic order is undecided, since the lowest states are too close to rank with confidence. One of them has a net moment of 4.0 μB per formula unit, and the values are for another. Spins are parallel out to 4.41 Å, and opposed in all of the Pu–Pu pairs at 6.98 Å and in all at 7.05 Å. The spins form alternating (001) layers, 6.5 Å apart.", "This is the lowest state found from 18 collinear starts. The list's distances and energies, per Pu, are from rougher runs with fewer k-points, on the structure relaxed from parallel spins. With the full k-points, and relaxed only where that promised a gain, this state lies 0.4 meV per Pu below parallel spins. Relaxing this order promised next to no gain, so its structure is the one to which the parallel start relaxed. The list leaves out further states, from +7.9 up."]}}